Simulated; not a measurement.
{"formula": "Ni8Si", "space_group": "I4/mmm", "property": "plasma frequency and Fermi velocity", "method": {"name": "r²SCAN", "program": "The DFT code and BoltzTraP2 26.3.1", "known_error": "In our tests on 28 metals, its plasma frequencies missed the measured ones by 13% in the median and were mostly too high, most of all in the magnets Fe and FeSn, at 1.7 and 2.6 times the measured."}, "notes": ["BoltzTraP2 interpolated the bands from 513 irreducible k-points. The sums over the Fermi surface are at 300 K, without spin–orbit coupling. The plasma frequency is Drude's, unscreened. All electrons are taken to have one mean free path λ, which isn't calculated. Correlations that make electrons heavier are left out.", "These are the figures of the magnetic order that is given, and can change much with that order.", "The remaining notes are on the crystal's structure and ground state.", "r²SCAN can give a metal moments that are too large, or that the real one lacks, and can choose the wrong order."], "values": {"plasma_frequency_eV": 5.37, "rms_fermi_velocity_1e5_m_per_s": 3.83, "resistivity_times_mean_free_path_1e-16_ohm_m2": 7.54, "lowest_plasma_frequency_eV": 5.35, "highest_plasma_frequency_eV": 5.43, "resistivity_times_mean_free_path_along_best_axis_1e-16_ohm_m2": 6.98, "resistivity_times_mean_free_path_along_worst_axis_1e-16_ohm_m2": 7.86, "spin_polarisation_of_current_percent": 38}, "structure": {"cell": {"a": 7.351, "c": 3.488}, "sites": [["Ni", "8h", 0.3357, 0.3357, 0], ["Ni", "8i", 0.3322, 0, 0], ["Si", "2a", 0, 0, 0]], "relaxed_in": "r²SCAN", "starting_structure": "a calculated one from the Alexandria database"}, "ground_state": {"method": "r²SCAN", "program": "dft", "energy_above_hull_meV_per_atom": 27, "magnetic_order": "ferromagnetic"}, "notes_on_the_results": {"notes": ["The plasma frequency is 5.35 eV in the ab plane and 5.43 along c, with a root mean square of 5.37.", "The resistivity times λ is 7.86 × 10⁻¹⁶ Ω m² in the ab plane and 6.98 along c, with a harmonic mean of 7.54.", "The mean plasma frequency is 4.46 eV for the majority spin and 3.00 eV for the minority spin, which add in squares. In these sums the two spins have 0.22 and 0.57 states per eV and atom, with root-mean-square velocities of 6.09 and 2.51 × 10⁵ m/s. With one relaxation time, the current's spin polarisation is 38%, in favour of the majority spin."]}, "run_times": {"this_property": ["r²SCAN single point with band energies, 6 runs (9 atoms, 1,296 k-points, spin-polarised): from 13 s (bands at 110 k-points) to 42 s (bands at 320 k-points) on 16 vCPUs (AMD EPYC), summing to 2.1 min.", "BoltzTraP2, band interpolation and Boltzmann transport, 3 runs (9 atoms, 17 bands): from 12 s (110 irreducible k-points) to 20 s (513 irreducible k-points) on 4 vCPUs (AMD EPYC), summing to 45 s.", "Together these used 37 vCPU-minutes."]}}